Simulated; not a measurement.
{"formula": "AgAuTeSe3", "space_group": "P2_1/m", "property": "point defect", "of": {"defect": "Cl on Se's site", "site": ["Se", "2e", 0.3977, 0.25, 0.35]}, "method": {"name": "HSE06 supercell at one k-point, with the atoms held where r²SCAN+rVV10 left them after a search in PBEsol, and corrected for its size", "program": "VASP 6.6.1, with our DFT code for the band gap and the permittivities, and pydefect 0.10.1 for the correction", "known_error": "Twenty donors' levels were 0.13 eV from measured ones on average, but the eight deeper than 0.1 eV were 0.3 off and the worst 1.2; those tests had no host whose gap r²SCAN closes."}, "notes": ["A shallow level's depth isn't the hybrid's own, since the model takes its mass and permittivity from the study in r²SCAN.", "The remaining notes are on the crystal's structure and ground state.", "r²SCAN+rVV10 puts Cu's and Ag's filled d levels too high, so such a compound's gap is typically 0.6 to 1.1 eV too narrow, and can close."], "caution": "Some of these results are doubtful; see the notes after them.", "values": {"host_band_gap_eV": 0.22, "stable_charges": [1, 0], "further_charges_may_be_stable": true, "transition_levels": [{"charges": "+1/0", "above_valence_band_eV": 0.2, "below_conduction_band_eV": 0.02, "kind": "shallow donor"}]}, "structure": {"cell": {"a": 4.437, "b": 7.856, "c": 8.646, "beta": 96.69}, "sites": [["Ag", "2e", 0.4893, 0.25, 0.6482], ["Au", "2a", 0, 0, 0], ["Te", "2e", 0.3828, 0.25, 0.9502], ["Se", "2e", 0.3977, 0.25, 0.35], ["Se", "4f", 0.0628, 0.0102, 0.2923]], "relaxed_in": "r²SCAN+rVV10", "starting_structure": "a calculated one, made by putting other elements into a structure from the Materials Project or the Crystallography Open Database and relaxing it with the learned potential PET-OMat"}, "ground_state": {"method": "r²SCAN+rVV10", "program": "our DFT code", "energy_above_hull_meV_per_atom": 36, "magnetic_order": "none"}, "notes_on_the_results": {"notes": ["Charges from +3 to −1 were calculated, in a supercell of 48 atoms whose images lie 11.6 Å apart. There, at one mean-value k-point, away from Γ, VASP relaxed 16 defect structures with PBEsol, and then, with r²SCAN+rVV10, the best at each charge that the defect held. A relaxation stops, often at its first step in the second functional, once it is predicted to gain under 4 meV more in the first or 8 meV in the second, and that gain is counted. One that runs out of steps may have up to 50 meV left. The size correction (after Kumagai and Oba) uses a static permittivity of 11 to 28 by axis, from our DFT code's perturbation theory with r²SCAN. That functional gives this crystal next to no gap, so the permittivity is a rough one, from a coarse k-mesh that avoids the points of high symmetry, and with the response to a field in HSE06. Of two sites it is on the one that is lowest at a charge of +1, by 0.02 eV in PBEsol. Its other charges were started only there, and on another site its levels may differ.", "VASP then ran HSE06 on two of the defect's structures and on the perfect cell, with the atoms held. Those are the states that were stable in r²SCAN or might become so, and the hybrid hasn't tested any other charge. The valence-band top is the perfect cell's highest level, moved by r²SCAN's step from its k-point to the true top, and the gap of 0.2 eV is HSE06's by our DFT code. Spin–orbit coupling is left out, and may narrow that gap by up to a few tenths of an eV.", "As the Fermi level rises through the gap, the defect's charge goes from +1 to 0. (+1/0) is shallow: no deeper state of its electron was found, and a hydrogen-like model with a calculated band mass of 0.39 free-electron masses binds it by roughly 0.02 eV. No negative state was found to be stable in the gap.", "Counting from the valence-band top, the study from r²SCAN+rVV10's energies, in the same gap, has (+1/0) shallow, about 0.02 eV from the conduction-band bottom by a hydrogen-like model.", "At a charge of +1, it has 1 Ag at 2.45 Å and 2 Se at 2.81 to 2.87 Å, where Se had 2 Se at 2.42 Å and 1 Ag at 2.56 Å, and lies 0.4 Å off the site.", "At a charge of −1 the extra electrons spread widely from each of the search's usual starting structures that settled in PBEsol, whose conduction band lies too low. So four distorted starting structures were relaxed again at a k-point where that band lies 0.17 eV higher. The lowest structure that kept those electrons localised wasn't the best at that charge back at the usual k-point. A DX centre isn't ruled out.", "With so narrow a gap in r²SCAN the bands are far from parabolic, so the band mass is rough, and so is a shallow level's depth. Only the nearest neighbours are listed, so longer bonds may be left out.", "In r²SCAN+rVV10 the crystal's bands meet or nearly do, so its step to the valence-band top is rough."]}, "run_times": {"this_property": ["Our DFT code, r²SCAN single point, 2 runs (12 atoms): 9 s (45 k-points) and 44 s (300 k-points) on 4 vCPUs (Intel Xeon 6975P-C).", "Our DFT code, r²SCAN single point with band energies, 3 runs (12 atoms): from 22 s (160 k-points, bands at 10 k-points) to 40 s (160 k-points, bands at 248 k-points) on 4 vCPUs, summing to 85 s.", "Our DFT code, HSE06 single point with band energies (12 atoms, 54 k-points, bands at 7 k-points): 5.2 min on 16 vCPUs (Intel Xeon Platinum 8488C).", "Our DFT code, HSE06 single point (12 atoms, 54 k-points): 3.8 min on 16 vCPUs (AMD EPYC).", "Our DFT code, r²SCAN DFPT permittivity and Born charges with their ground state, stopped by an error (12 atoms, 45 k-points): 6.9 min on 16 vCPUs (Intel Xeon).", "Our DFT code, HSE06 DFPT permittivity and Born charges with their ground state (12 atoms, 45 k-points): 31 min on 32 vCPUs (AMD EPYC).", "Our DFT code, r²SCAN DFPT Γ-point phonons with their ground state (12 atoms, 45 k-points): 69 min on 4 vCPUs (Intel Xeon 6975P-C).", "pydefect, finite-size charge corrections, 17 runs: 2 to 3 s each on 4 vCPUs (AMD EPYC), summing to 37 s.", "Its runs, timed or not, include those on the perfect crystal, and the semilocal search for the defect's structures."]}}